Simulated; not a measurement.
{"formula": "La2SiO4Se", "space_group": "Pbcm", "property": "point defect", "of": {"defect": "O vacancy", "site": ["O", "8e", 0.2341, 0.5789, 0.0325]}, "method": {"name": "r²SCAN supercell at one k-point, searched from several starting structures in PBEsol, corrected for its size, and set against HSE06's band edges", "program": "VASP 6.6.1, with our DFT code for the band edges and the permittivity, and pydefect 0.10.1 for the correction", "known_error": "Seven anion vacancies' levels were 0.6 eV from measured ones on average; formation energies were 0.5 eV off for Schottky and Frenkel pairs, nearly all in halides, and a like calculation of neutral oxygen vacancies was 0.8 eV off."}, "notes": ["Charges from +2 to −2 were calculated, in a supercell of 64 atoms whose images lie 9.7 Å apart. There, at one mean-value k-point, away from Γ, VASP relaxed eleven defect structures with PBEsol, and then, with r²SCAN, the best at each charge that the defect held. A relaxation stops, often at its first step in the second functional, once it is predicted to gain under 4 meV more in the first or 8 meV in the second, and that gain is counted. One that runs out of steps may have up to 50 meV left. The size correction (after Kumagai and Oba) uses a static permittivity of 16 to 32 by axis. Of two sites it is on the one that is lowest at a charge of +2, by 0.11 eV in PBEsol. Its other charges were started only there, and on another site its levels may differ.", "The remaining notes are on the crystal's structure and ground state.", "The gap in r²SCAN is typically 20 to 30% too narrow, by our tests."], "caution": "Some of these results are doubtful; see the notes after them.", "values": {"host_band_gap_eV": 3.75, "stable_charges": [2, 0, -1, -2], "transition_levels": [{"charges": "+2/0", "above_valence_band_eV": 0.82, "below_conduction_band_eV": 2.93}, {"charges": "0/-1", "above_valence_band_eV": 3.12, "below_conduction_band_eV": 0.64}, {"charges": "-1/-2", "above_valence_band_eV": 3.25, "below_conduction_band_eV": 0.5}], "formation_energy_with_fermi_level_at_valence_band_top_eV": {"+2": -0.58, "+1": 0.54, "0": 1.06, "-1": 4.17, "-2": 7.43}, "formation_energy_with_fermi_level_in_mid_gap_eV": 1.06, "growth_for_these_energies": {"favours_the_defect": "most", "chemical_potentials_from_elements_at_0_K_eV": {"O": -4.86}, "in_equilibrium_with": ["elemental Si", "solid La₂O₂Se from the Materials Project"]}, "opposite_growth": {"chemical_potentials_from_elements_at_0_K_eV": {"O": -2.19}, "in_equilibrium_with": ["elemental Se", "solid La₂Si₂O₇ from the Materials Project", "solid La₄O₄Se₃ from the Materials Project"], "adds_to_formation_energy_eV": 2.67}, "unpaired_electrons": {"+2": 0, "0": 0, "-1": 1, "-2": 0}, "capture_of_a_carrier": {"charge_before": 2, "captures": "electron", "zero_phonon_line_eV": 2.63, "relaxation_energy_eV": 1.64, "mean_phonon_energy_meV": 20, "huang_rhys_factor": 81.8, "classical_barrier_to_nonradiative_capture_eV": 0.15, "emission_peak_if_radiative_eV": 1.0, "emission_width_at_300_K_eV": 0.7}}, "structure": {"cell": {"a": 6.303, "b": 7.346, "c": 11.221}, "sites": [["La", "4c", 0.1067, 0.25, 0], ["La", "4d", 0.3754, 0.5381, 0.25], ["Si", "4c", 0.6114, 0.25, 0], ["O", "8e", 0.2341, 0.5789, 0.0325], ["O", "8e", 0.4529, 0.2313, 0.6154], ["Se", "4d", 0.0803, 0.8989, 0.25]], "relaxed_in": "r²SCAN", "starting_structure": "a calculated one from the Materials Project"}, "ground_state": {"method": "r²SCAN", "program": "our DFT code", "energy_above_hull_meV_per_atom": 0, "magnetic_order": "none"}, "notes_on_the_results": {"notes": ["Aligned by the mean electrostatic potential, HSE06's valence-band top lies 0.29 eV below r²SCAN's, and its conduction-band bottom 0.53 eV above r²SCAN's, whose gap is 2.93 eV with the supercell's settings. Unless it is said below, a deep level stays put while those edges move, so its depth changes by that edge's shift.", "The level (+2/0) takes more than one electron at once (negative U), and there the charge +1 lies 0.30 eV higher.", "At a charge of +2, one Se atom nearby moves 1.5 Å towards the site, and then has 1 Si at 2.31 Å and 3 La at 3.00 to 3.20 Å. At a charge of 0, its nearest Si (at first 1.63 Å away) moves about 0.15 Å inwards. At a charge of −1, with one unpaired electron and 58% of the atoms' spin on three La, its nearest Si (at first 1.63 Å away) moves about 0.2 Å inwards. At a charge of −2, its nearest Si (at first 1.63 Å away) moves about 0.25 Å inwards.", "At a charge of +2 the defect can capture an electron from the conduction-band bottom, which frees 2.63 eV. The atoms then move, by 13.1 amu^½ Å in mass-weighted distance, and give 1.64 eV to phonons, so the emission peaks at 1.00 eV. Of that relaxation, 0.28 eV is the correction for the cell's size, mostly for the ions' polarisation beyond it. The motion and its forces are only those within the cell. By the forces that set off that motion, the phonons' mean energy is 20 meV, and so the Huang–Rhys factor is 82. That makes the band 0.43 eV wide at half its height in the cold, and 0.70 eV at 300 K. The two states' parabolas cross 0.15 eV up, which is the classical barrier to capture without light. Any error in HSE06's gap passes into these energies. This capture is at the level (+2/+1), 1.12 eV above the valence-band top and 2.63 eV below the conduction-band bottom. That isn't among the levels above, since the state at a charge of +1 misses being stable by 0.30 eV where it comes nearest. In that state, with one unpaired electron and 34% of the atoms' spin on one Si, its nearest Si (at first 1.63 Å away) moves about 0.05 Å outwards. Stiff modes rule the phonons' mean energy, so the Huang–Rhys factor is a lower bound. In our tests in GaN, this method's emission peaks were 0.15 to 0.9 eV too low.", "Much of the conduction-band bottom lies on La, whose 4f levels r²SCAN misplaces, so the defect's levels are less sure than usual.", "O₂ is taken as no richer than at 1000 K and 1 bar, and all else is at 0 K. With the Fermi level less than 0.29 eV above the valence-band top, or less than 0.04 eV below the conduction-band bottom, its energy is below zero, so it would form until it had pushed the Fermi level back.", "The level (−1/−2) lies inside r²SCAN's own conduction band, and would leave the gap if it moved with that edge to HSE06's. The charge −1 is stable by only 0.07 eV, which is within this method's error, so it may not be stable at all. Only the nearest neighbours are listed, so longer bonds may be left out. HSE06 often makes so wide a gap too narrow, by a few tenths of an eV or, in the widest, by over 2 eV, so levels may lie further from one edge or both than is given, and one just inside the true gap may be missed. The edges' error also passes into the formation energies of charged states, and of those with a shallow or localised carrier."]}, "run_times": {"this_property": ["Our DFT code, r²SCAN single point (32 atoms, 16 k-points): 63 s on 4 vCPUs (AMD EPYC 7R43).", "Our DFT code, HSE06 single point (32 atoms, 16 k-points): 3.7 min on 16 vCPUs (Intel Xeon).", "Our DFT code, r²SCAN single point with band energies (32 atoms, 54 k-points, bands at 4 k-points): 17 s on 16 vCPUs (Intel Xeon).", "Our DFT code, r²SCAN DFPT Γ-point phonons, permittivity and Born charges with their ground state (32 atoms, 36 k-points, further k-points of its own for the field's response): 3.6 min on 16 vCPUs (AMD EPYC).", "pydefect, finite-size charge corrections, 15 runs: 2 to 5 s each on 4 vCPUs, summing to 41 s.", "Its runs, timed or not, include those on the perfect crystal, and any on an element, but not those behind its hull of competing phases."]}}